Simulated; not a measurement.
{"title": "Selective deposition: Hf(OiPr)₄ [tetraisopropoxohafnium] on a layer of the inhibitor AcOH [acetic acid] on amorphous SiO₂ with 4.1 OH per nm²", "layer": {"each_molecule_binds_by": "AcOH + OH* → C₂H₃O₂* + H₂O", "molecules_in_the_full_cell": 5, "molecules_per_nm2": 3.4, "note": "The layer is taken as given here, whether or not it would form and last at a process's temperature."}, "notation": "A star marks what is bound to the surface, and an inhibitor's group is written as its formula in square brackets.", "series": [{"series": "Selective deposition: Hf(OiPr)₄ [tetraisopropoxohafnium] on a layer of AcOH [acetic acid] on each surface", "what_changes": "the surface"}, {"series": "Selective deposition: each precursor on a layer of AcOH [acetic acid] on amorphous SiO₂ with 4.1 OH per nm²", "what_changes": "the precursor"}, {"series": "Selective deposition: Hf(OiPr)₄ [tetraisopropoxohafnium] on a layer of each inhibitor on amorphous SiO₂ with 4.1 OH per nm²", "what_changes": "the inhibitor"}], "method": {"slab": "The slab was cut from a glass that the learned potential PET-MAD-S 1.6 quenched from the melt, and that r²SCAN+rVV10 relaxed to zero stress. Its lower part is held, and the cut bonds there are capped with H or OH. That potential chose which silanols to condense, and annealed the top, and r²SCAN+rVV10 then chose among several forms. Learned potentials proposed the layer's packing. For this record DFT relaxed all but the 34 held atoms of the slab's 126 (Si₂₉C₁₀H₂₂O₆₅), in a periodic cell of 12.05 by 12.04 Å at 91° (1.45 nm²) that is 30 Å high. Those atoms and that height are the full layer's.", "dft": "Plane-wave PAW DFT, with a cutoff of 540 eV (around which the plane waves fade out), the Γ point alone, Gaussian smearing of 0.01 eV and a dipole correction. Each gas is one molecule in a box, at the same cutoff. Structures were converged on r²SCAN+rVV10's own forces, to 0.05 eV/Å, or at worst 0.1, unless a doubt says otherwise, by our optimiser, in which a learned potential only chooses the next point. Each energy is then a single point with a search for lower electronic states, magnetic ones included. The values in HSE06-D3(BJ), optB88-vdW, rev-vdW-DF2 and ωB97M-V are such single points on r²SCAN+rVV10's structures, and not those methods' own minima or saddles.", "search": "The structures were proposed by the potential PET-MAD (PET-MAD-S 1.6, learned from r²SCAN without spin), with D3(BJ) added. For binding, the whole precursor was dropped on the layer from up to 32 starts, and the lowest were briefly annealed with the layer. A reaction's own start counts as bound too, unless the potential's way in to it has a hump that would hinder it. A lower start behind such a hump is noted, or listed as a reaction if it binds by over 1.8 eV. Each search's energies count from the lowest, in DFT, of a few forms of the layer alone, among them any lower one that it had itself made. These reactions were searched, unless a note says otherwise: the sort that is fastest on the clean face and up to two others, at the roomiest places that the layer leaves, and the likeliest of a few sorts of attack on the inhibitor. For each, the precursor was lowered into the layer from up to 32 starts, held with its bonds half made, and annealed. The lowest structures were climbed to saddles, or scanned along those bonds. Where the top was low, the precursor was also drawn back out by stages, to look for a higher point on its way in. DFT then converged the best path's top and its products, but didn't follow the path between them. A saddle has a negative curvature in DFT along the reacting bonds, and may have soft unstable motions besides. Where none was reached, the top is a structure that springs held, without the springs' energy, which can lie above or below the true saddle. Where the way in has a top too, the values are for the one whose free energy at 500 K is estimated to be higher, and each rate takes whichever is higher by its own method and temperature. A second learned potential also annealed some of the best structures, and its structure is used where DFT found that clearly lower. A lower pose or path, or another reaction altogether, may exist.", "states": "All of these are r²SCAN+rVV10's, unless a key names another method. An atom's number is its place in the cell, and a bonded neighbour is any atom within about 1.3 times the sum of the covalent radii, which at a saddle can be a mere contact. Energies count from the surface before the step, with any arriving gas far away. A slab's gap and edges are those of the whole thin slab at its k-points, surface states and underside included, so they aren't the material's own. The dipole is the whole cell's, and is positive where its positive end is on top. The room above a site is the mean distance to the inhibitors' nearest heavy atom from points 1.5, 3 and 4.5 Å above it, each counted up to 6 Å. Positions are those of the precursor and the atoms that hold it, with the vacuum along +z.", "rates": "Rates are by transition-state theory, from each named method's energies on r²SCAN+rVV10's structures, with a value for each temperature. The spread is the range of the methods' logarithms. rev-vdW-DF2 and optB88-vdW are close kin, so their agreement shows little. Gases are ideal, with their translation, rigid rotation, symmetry number and spin. Calculated vibrations are r²SCAN+rVV10's harmonic ones, of the whole molecule and of the surface's light atoms that it engages. A small imaginary one counts as real, and any under 50 cm⁻¹ is raised to that. Estimated vibrations come from a rule of ours, which turns a gas's rigid motions into soft vibrations and is fitted to calculated ones, so their prefactors are only typical ones. On 919 calculated states, most of them outside that fit, it misses the free energy's thermal part by 12% on average (about 13-fold in a rate at 280 °C), and by far more with bulky ligands, so it's shifted to match a like calculated state where there is one. For a bulky precursor that is bonded or reacting on an insulator's layer, that shift instead comes from fits of ours to how tightly its structure is held, made on about 4,000 calculated states. With each face left out in turn, they miss those states' thermal part by 5% on average (about threefold in a rate at 250 °C). They're less sure in the most crowded states, and at a top that is no saddle. Every site is taken to cover 0.2 nm², to match the calculated one, to ignore its neighbours and to trap each molecule that strikes it while it's empty. Desorption follows from that by detailed balance. “At once” marks a constant over kT/h, about 10¹³ s⁻¹, where this theory fails and no spread is given. A reaction's rate is how fast an unreacted site is converted for good, if that were its only reaction. A product can fall back until its by-product leaves, or until a further step uses it up, which is assumed to take a second. Only the time that a site spends unreacted is counted, so a rate can exceed that step's. The rate includes the wait for a molecule, so it can't exceed the collisions, and methods that all reach that limit may still differ on the barrier. Tunnelling, other conformers and a weakly bound molecule's free gliding are left out, so the spread isn't the whole error. These are single steps on an ideal face, and not rates of growth."}, "known_errors": ["This method's transition states missed our check against measurements: r²SCAN+rVV10 put 18 of 19, mostly of small molecules on silicon and metals, lower against the gas than experiments do, and was off by 0.38 eV on average (76% of their mean size, or 3.7 decades in a rate at 250 °C), and rev-vdW-DF2 by 0.30 eV (59%). A second check judged r²SCAN+rVV10's mean errors by pass marks that we fixed beforehand. Its measurements are mostly of small molecules, and its desorptions mostly of weakly bound ones, near 200 K. The 55 free-energy barriers to desorption from metals were 22% off, mostly too high, which passes, but is no better than guessing one value for all (rev-vdW-DF2 was 30% off, mostly too low, and misses). Without Au and Ag r²SCAN+rVV10's error is 32%, which would miss. The 31 on bare oxides and graphite were 18% off, which passes (rev-vdW-DF2 was 29% off, and misses). The 20 prefactors of desorption were 1.5 decades off, mostly too high, which only just passes, but is no better than guessing one value for all. The 16 free-energy barriers to a first reaction on metals were 26% off, mostly too low, which misses (rev-vdW-DF2 was 26% off, mostly too low, and misses). The 14 free-energy barriers to a layer's decomposition on metals were 51% off, mostly too high, which misses, and is no better than guessing one value for all (rev-vdW-DF2 was 50% off, and misses). The worst was four times too high, in a perfect layer that left its fragments no free site, and 3 more layers gave no value. The 10 chances that a precursor reacts at a collision were 4.2 decades off, too high in 8, which misses, and is no better than guessing one value for all (rev-vdW-DF2 was 4.0 decades off, too high in 8, and misses). About half of those references are our estimates from the dose that saturates a face, whereas the calculation is for its best site. The 12 chances that H₂ or CH₄ reacts at a collision with a metal were 1.6 decades off, too high in 12, which passes (rev-vdW-DF2 was 1.0 decades off, too high in 10, and passes). The 43 full layers' densities were 27% off, which misses. On metals the outcome was right for 42 of 43 molecules that react on heating, and 18 of 27 that leave whole, which misses. Another 5 of its slowest cases hadn't ended. No rate was checked for a precursor of Mo, Ru or Hf, on a native oxide, or for any precursor on a layer.", "The layer is one packing in a small periodic cell, on an ideal slab, and a missing molecule repeats in every cell. A real layer has a range of gaps, and boundaries and dirt, and can spread aside to make room. A co-reactant can also change it, as by hydrolysing a silane's remaining ligands. So these numbers don't say whether a real film grows. No barrier in a layer has been checked against a measurement.", "Forty cases on layers were searched again, from another seed and with twice the effort. In r²SCAN+rVV10, 76 bound states moved by 0.06 eV on average (5% of the binding), and three were lower by 0.2 to 0.9 eV. 126 reactions' tops moved by 0.15 eV (13% of their mean distance from the gas's level): 12 were lower by 0.2 to 1.3 eV, and 14 higher by 0.2 to 1.0. So the fastest rate at 250 °C moved over a hundredfold on 17 of 75 faces. Both searches share their potentials and their rules for sites, and can miss the same path.", "Outside the rates, energies are electronic ones, extrapolated to no smearing, with no zero-point, thermal or entropy terms and no spin–orbit coupling. They hold for this slab and coverage, and the slab's size wasn't varied for this case.", "These are calculated steps on ideal slabs, and no forecast of whether or where a film grows, even where the methods agree. A rule that we built on such steps called 22 of 50 published cases of selective deposition rightly (44%), where always saying “no selectivity” gets 25.", "The SiO₂ slab isn't in its lowest form. The values here count from the slab as it was prepared, unless they say otherwise."], "doubts": ["This is one patch of 1.5 nm² of one glass, whose sites differ from each other and from other patches'. It has strained small rings, and hollows about 5 Å deep."], "on_the_full_layer": {"the_layer_alone": {"room_above_the_roomiest_site_Å": 3.6, "gap_eV": {"r²SCAN+rVV10": 5.3, "HSE06-D3(BJ)": 6.63}, "band_edges_from_the_vacuum_eV": {"r²SCAN+rVV10": {"highest_filled": -6.75, "lowest_empty": -1.45}, "HSE06-D3(BJ)": {"highest_filled": -7.69, "lowest_empty": -1.06}}, "dipole_e_Å": -0.03}, "binding": {"value": {"quantity": "adsorption energy of the whole precursor, which is negative where it binds", "eV": {"r²SCAN+rVV10": -1.66, "HSE06-D3(BJ)": -1.44, "optB88-vdW": -1.94, "rev-vdW-DF2": -1.34, "ωB97M-V": -1.86}, "agreement": "The slab's 5 methods with dispersion agree on the sign, and span 0.60 eV, or 36% of r²SCAN+rVV10's value."}, "held_by": "bonding of its O to the face's Si, bonding of its Hf to an inhibitor's O and bonding of its Hf to the face's O", "shortest_distances_Å": {"its Hf to the face's O": 2.35, "its Hf to an inhibitor's O": 2.3, "its O to the face's Si": 1.8}, "height_of_its_Hf_above_the_undisturbed_layer's_highest_heavy_atom_Å": -0.7, "bader_charge_of_the_bound_molecule_e": 0.0}, "reactions": [{"sort": "exchange of its OiPr with the face's O–H", "equation": "O–H* + Hf(OiPr)₄ → O–Hf(OiPr)₃* + iPrOH"}, {"sort": "an attack at the O that anchors the inhibitor, with a ligand going to the face's Si", "equation": "[C₂H₃O₂]* + Hf(OiPr)₄ → OiPr* + [C₂H₃O₂]Hf(OiPr)₃", "outcome": "DFT converged a saddle. On the way in between the inhibitors, the potential found no hump that lay above both its own top of the reaction and a level 1.1 eV under the gas.", "doubts": ["Some of these results are doubtful; see the notes after them."], "values": [{"quantity": "energy of the saddle, from the layer and the gas apart", "eV": {"r²SCAN+rVV10": -0.89, "HSE06-D3(BJ)": -0.61, "optB88-vdW": -1.17, "rev-vdW-DF2": -0.54, "ωB97M-V": -1.12}, "agreement": "The slab's 5 methods with dispersion agree on the sign, and span 0.63 eV, or 71% of r²SCAN+rVV10's value."}, {"quantity": "barrier, from the bound precursor to the saddle", "eV": {"r²SCAN+rVV10": 0.77, "HSE06-D3(BJ)": 0.83, "optB88-vdW": 0.77, "rev-vdW-DF2": 0.79, "ωB97M-V": 0.74}, "agreement": "The slab's 5 methods with dispersion span 0.09 eV, or 12% of r²SCAN+rVV10's value."}, {"quantity": "reaction energy with all the products on the surface, from the layer and the gas apart", "eV": {"r²SCAN+rVV10": -1.56, "HSE06-D3(BJ)": -1.49, "optB88-vdW": -1.97, "rev-vdW-DF2": -1.36, "ωB97M-V": -1.71}, "agreement": "The slab's 5 methods with dispersion agree on the sign, and span 0.61 eV, or 39% of r²SCAN+rVV10's value."}, {"quantity": "reaction energy with its last product in the gas, from the layer and the gas apart", "eV": {"r²SCAN+rVV10": -0.62, "HSE06-D3(BJ)": -0.54, "optB88-vdW": -0.61, "rev-vdW-DF2": -0.55, "ωB97M-V": -0.61}, "agreement": "The slab's 5 methods with dispersion agree on the sign, and span 0.08 eV, or 13% of r²SCAN+rVV10's value."}], "states": [{"state": "the reaction's top", "energy_eV": -0.89, "lengths_Å": {"Hf127–O115": 2.93, "O131–Si79": 1.7, "Hf127–O131": 2.31, "O115–Si79": 2.17}, "height_of_its_Hf_above_the_undisturbed_layer's_highest_heavy_atom_Å": -0.7, "bonded_neighbours_Å": {"Si79": "O70 1.66, O80 1.67, O68 1.68, O131 1.70, O115 2.17", "O115": "C114 1.28, Si79 2.17", "Hf127": "O153 1.91, O164 1.92, O142 1.94, O116 2.27, O131 2.31, O80 2.67", "O131": "C129 1.47, Si79 1.70, Hf127 2.31"}, "bader_charges_e": {"Si79": 3.32, "O115": -1.34, "Hf127": 2.67, "O131": -1.4}, "gap_eV": {"r²SCAN+rVV10": 4.7, "HSE06-D3(BJ)": 5.72}, "dipole_e_Å": -0.01}, {"state": "the products on the surface", "energy_eV": -1.56, "lengths_Å": {"Hf127–O115": 2.2, "O131–Si79": 1.63, "Hf127–O131": 4.56, "O115–Si79": 3.99}, "height_of_its_Hf_above_the_undisturbed_layer's_highest_heavy_atom_Å": -0.1, "bonded_neighbours_Å": {"Si79": "O70 1.62, O80 1.63, O131 1.63, O68 1.64", "O115": "C114 1.27, Hf127 2.20", "Hf127": "O142 1.91, O153 1.92, O164 1.93, O115 2.20, O116 2.25, C114 2.59", "O131": "C129 1.46, Si79 1.63"}, "bader_charges_e": {"Si79": 3.33, "O115": -1.27, "Hf127": 2.65, "O131": -1.4}, "gap_eV": {"r²SCAN+rVV10": 4.77, "HSE06-D3(BJ)": 5.78}, "dipole_e_Å": -0.03}, {"state": "the surface without what leaves", "energy_eV": -0.62, "lengths_Å": {"O131–Si79": 1.61}, "bonded_neighbours_Å": {"Si79": "O131 1.61, O70 1.61, O80 1.64, O68 1.65", "O131": "C129 1.45, Si79 1.61"}, "bader_charges_e": {"Si79": 3.34, "O131": -1.42}, "gap_eV": {"r²SCAN+rVV10": 5.45, "HSE06-D3(BJ)": 6.62}, "dipole_e_Å": -0.18}], "positions_Å": {"the reaction's top": "O68 11.70 6.11 13.48; O70 9.78 6.79 14.93; Si79 11.39 6.42 15.09; O80 12.27 7.76 15.53; C114 13.77 4.41 15.92; O115 13.25 5.31 15.17; O116 13.79 4.55 17.17; Hf127 13.10 6.62 17.80; C128 10.59 3.78 17.84; C129 10.17 5.15 17.37; C130 9.74 6.07 18.49; O131 11.30 5.74 16.65; H132 9.75 3.30 18.36; H133 11.43 3.84 18.53; H134 10.85 3.15 16.99; H135 9.35 5.03 16.67; H136 10.53 6.20 19.23; H137 8.88 5.64 19.00; H138 9.46 7.05 18.09; C139 11.96 8.54 20.80; C140 11.42 8.88 19.42; C141 11.59 10.36 19.10; O142 12.06 8.12 18.43; H143 11.83 7.47 21.01; H144 11.44 9.12 21.57; H145 13.03 8.76 20.85; H146 10.35 8.64 19.40; H147 11.26 10.56 18.08; H148 12.64 10.63 19.18; H149 11.01 10.98 19.79; C150 15.27 9.69 18.01; C151 15.83 8.37 17.50; C152 16.94 7.85 18.40; O153 14.80 7.39 17.40; H154 14.90 9.56 19.03; H155 14.45 10.02 17.38; H156 16.06 10.44 18.00; H157 16.24 8.53 16.50; H158 16.58 7.76 19.43; H159 17.28 6.87 18.06; H160 17.79 8.54 18.37; C161 15.27 4.70 20.14; C162 13.87 5.11 20.57; C163 13.03 3.91 20.98; O164 13.21 5.80 19.53; H165 15.84 5.57 19.83; H166 15.20 4.01 19.30; H167 15.79 4.21 20.96; H168 13.94 5.80 21.42; H169 12.01 4.22 21.23; H170 13.46 3.42 21.86; H171 12.98 3.19 20.17"}, "notes_on_the_results": {"doubts": ["Its saddle wasn't followed down to the reactants and the products.", "The surface without what leaves was built afresh from the undisturbed layer, which gave a lower form than the search's own. No path to that form was searched."]}}], "rates": {"celsius": [150, 250, 350], "gas_pressure_Pa": 10, "log10_collisions_with_a_site_per_second": [4.1, 4.1, 4.0], "the_whole_molecule": {"vibrations": "estimated", "entropy_of_adsorption_J_per_mol_K_at_250_C_and_1_bar": -281, "desorption": {"log10_prefactor_per_second_at_250_C": 22.5, "arrhenius_activation_energy_eV_at_250_C": {"r²SCAN+rVV10": 1.54, "rev-vdW-DF2": 1.22, "optB88-vdW": 1.82, "HSE06-D3(BJ)": 1.32, "ωB97M-V": 1.74}, "log10_rate_constant_per_second": {"r²SCAN+rVV10": [4.2, 7.7, 10.1], "rev-vdW-DF2": [8.0, 10.8, 12.7], "optB88-vdW": [0.8, 5.0, 7.8], "HSE06-D3(BJ)": [6.7, 9.8, 11.8], "ωB97M-V": [1.8, 5.8, 8.4], "spread": [7.2, 5.8, 4.9]}}, "log10_share_of_sites_taken_if_it_did_not_react": {"r²SCAN+rVV10": [-0.3, -3.6, -6.0], "rev-vdW-DF2": [-3.9, -6.7, -8.6], "optB88-vdW": [0.0, -1.0, -3.8], "HSE06-D3(BJ)": [-2.6, -5.7, -7.8], "ωB97M-V": [0.0, -1.7, -4.4], "spread": [3.9, 5.7, 4.8]}}, "reactions": [{"equation": "O–H* + Hf(OiPr)₄ → O–Hf(OiPr)₃* + iPrOH"}, {"equation": "[C₂H₃O₂]* + Hf(OiPr)₄ → OiPr* + [C₂H₃O₂]Hf(OiPr)₃, where the inhibitor's group is in square brackets", "vibrations": "calculated and estimated", "over_its_transition_state_from_the_bound_molecule": {"log10_prefactor_per_second_at_250_C": 12.5, "arrhenius_activation_energy_eV_at_250_C": {"r²SCAN+rVV10": 0.77, "rev-vdW-DF2": 0.8, "optB88-vdW": 0.77, "HSE06-D3(BJ)": 0.84, "ωB97M-V": 0.74}, "log10_rate_constant_per_second": {"r²SCAN+rVV10": [3.3, 5.1, 6.3], "rev-vdW-DF2": [3.0, 4.8, 6.1], "optB88-vdW": [3.3, 5.1, 6.3], "HSE06-D3(BJ)": [2.6, 4.5, 5.7], "ωB97M-V": [3.7, 5.4, 6.5], "spread": [1.1, 0.9, 0.8]}}, "log10_reverse_rate_constant_per_second": {"r²SCAN+rVV10": [4.1, 5.6, 6.7], "rev-vdW-DF2": [2.3, 4.2, 5.5], "optB88-vdW": [2.5, 4.3, 5.6], "HSE06-D3(BJ)": [1.6, 3.6, 4.9], "ωB97M-V": [5.0, 6.3, 7.3], "spread": [3.4, 2.7, 2.4]}, "log10_chance_that_a_colliding_molecule_reacts_before_it_leaves": {"r²SCAN+rVV10": [-0.9, -2.6, -3.8], "rev-vdW-DF2": [-5.0, -6.0, -6.6], "optB88-vdW": [0.0, -0.3, -1.5], "HSE06-D3(BJ)": [-4.2, -5.3, -6.0], "ωB97M-V": [0.0, -0.5, -1.9], "spread": [5.0, 5.7, 5.1]}, "log10_rate_per_site_per_second_if_it_were_the_only_reaction": {"r²SCAN+rVV10": [3.0, 1.4, 0.2], "rev-vdW-DF2": [-0.9, -1.9, -2.6], "optB88-vdW": [3.2, 3.8, 2.5], "HSE06-D3(BJ)": [-0.1, -1.2, -2.0], "ωB97M-V": [3.5, 3.5, 2.1], "spread": [4.4, 5.7, 5.1]}}]}}, "on_the_layer_with_one_molecule_missing": {"the_layer_alone": {"room_above_the_roomiest_site_Å": 5.2, "gap_eV": {"r²SCAN+rVV10": 5.16, "HSE06-D3(BJ)": 6.57}, "band_edges_from_the_vacuum_eV": {"r²SCAN+rVV10": {"highest_filled": -7.01, "lowest_empty": -1.85}, "HSE06-D3(BJ)": {"highest_filled": -7.95, "lowest_empty": -1.38}}, "dipole_e_Å": -0.27}, "binding": {"value": {"quantity": "adsorption energy of the whole precursor, which is negative where it binds", "eV": {"r²SCAN+rVV10": -1.73, "HSE06-D3(BJ)": -1.58, "optB88-vdW": -1.98, "rev-vdW-DF2": -1.44, "ωB97M-V": -1.9}, "agreement": "The slab's 5 methods with dispersion agree on the sign, and span 0.54 eV, or 31% of r²SCAN+rVV10's value."}, "held_by": "bonding of its O to the face's Si, bonding of its Hf to an inhibitor's O and bonding of its Hf to the face's O", "shortest_distances_Å": {"its Hf to the face's O": 2.36, "its Hf to an inhibitor's O": 2.33, "its O to the face's Si": 1.79}, "height_of_its_Hf_above_the_undisturbed_layer's_highest_heavy_atom_Å": -0.7, "bader_charge_of_the_bound_molecule_e": -0.01}, "reactions": [{"sort": "exchange of its OiPr with the face's O–H", "equation": "O–H* + Hf(OiPr)₄ → O–Hf(OiPr)₃* + iPrOH"}, {"sort": "an attack at the O that anchors the inhibitor, with a ligand going to the face's Si", "equation": "[C₂H₃O₂]* + Hf(OiPr)₄ → OiPr* + [C₂H₃O₂]Hf(OiPr)₃", "outcome": "DFT converged a saddle. On the way in between the inhibitors, the potential found no hump that lay above both its own top of the reaction and a level 1.1 eV under the gas.", "doubts": ["Some of these results are doubtful; see the notes after them."], "values": [{"quantity": "energy of the saddle, from the layer and the gas apart", "eV": {"r²SCAN+rVV10": -0.9, "HSE06-D3(BJ)": -0.8, "optB88-vdW": -1.2, "rev-vdW-DF2": -0.66, "ωB97M-V": -1.06}, "agreement": "The slab's 5 methods with dispersion agree on the sign, and span 0.54 eV, or 60% of r²SCAN+rVV10's value."}, {"quantity": "barrier, from the bound precursor to the saddle", "eV": {"r²SCAN+rVV10": 0.84, "HSE06-D3(BJ)": 0.78, "optB88-vdW": 0.79, "rev-vdW-DF2": 0.78, "ωB97M-V": 0.84}, "agreement": "The slab's 5 methods with dispersion span 0.06 eV, or 7% of r²SCAN+rVV10's value."}, {"quantity": "reaction energy with all the products on the surface, from the layer and the gas apart", "eV": {"r²SCAN+rVV10": -1.71, "HSE06-D3(BJ)": -1.59, "optB88-vdW": -1.98, "rev-vdW-DF2": -1.45, "ωB97M-V": -1.8}, "agreement": "The slab's 5 methods with dispersion agree on the sign, and span 0.53 eV, or 31% of r²SCAN+rVV10's value."}, {"quantity": "reaction energy with its last product in the gas, from the layer and the gas apart", "eV": {"r²SCAN+rVV10": -0.57, "HSE06-D3(BJ)": -0.52, "optB88-vdW": -0.57, "rev-vdW-DF2": -0.53, "ωB97M-V": -0.56}, "agreement": "The slab's 5 methods with dispersion agree on the sign, and span 0.05 eV, or 9% of r²SCAN+rVV10's value."}], "states": [{"state": "the reaction's top", "energy_eV": -0.9, "lengths_Å": {"Hf122–O110": 3.53, "O126–Si79": 1.67, "Hf122–O126": 2.36, "O110–Si79": 2.33}, "height_of_its_Hf_above_the_undisturbed_layer's_highest_heavy_atom_Å": -0.7, "other_changes_among_the_surface's_own_bonds": "Si62–O110 formed", "bonded_neighbours_Å": {"Si79": "O70 1.64, O68 1.66, O126 1.67, O80 1.68", "O110": "C109 1.27, Si62 2.14", "Hf122": "O148 1.90, O159 1.92, O137 1.94, O111 2.23, O126 2.36, O80 2.42", "O126": "C124 1.47, Si79 1.67, Hf122 2.36"}, "bader_charges_e": {"Si79": 3.31, "O110": -1.34, "Hf122": 2.68, "O126": -1.42}, "gap_eV": {"r²SCAN+rVV10": 4.35, "HSE06-D3(BJ)": 5.35}, "dipole_e_Å": -0.38}, {"state": "the products on the surface", "energy_eV": -1.71, "lengths_Å": {"Hf122–O110": 2.26, "O126–Si79": 1.59, "Hf122–O126": 4.86, "O110–Si79": 4.21}, "height_of_its_Hf_above_the_undisturbed_layer's_highest_heavy_atom_Å": 0.0, "bonded_neighbours_Å": {"Si79": "O126 1.59, O70 1.63, O80 1.64, O68 1.66", "O110": "C109 1.27, Hf122 2.26", "Hf122": "O137 1.92, O159 1.93, O148 1.94, O110 2.26, O111 2.27, O97 2.36, C109 2.63", "O126": "C124 1.45, Si79 1.59"}, "bader_charges_e": {"Si79": 3.34, "O110": -1.27, "Hf122": 2.69, "O126": -1.44}, "gap_eV": {"r²SCAN+rVV10": 3.85, "HSE06-D3(BJ)": 4.82}, "dipole_e_Å": -0.85}, {"state": "the surface without what leaves", "energy_eV": -0.57, "lengths_Å": {"O126–Si79": 1.62}, "bonded_neighbours_Å": {"Si79": "O126 1.62, O70 1.62, O80 1.64, O68 1.65", "O126": "C124 1.45, Si79 1.62"}, "bader_charges_e": {"Si79": 3.33, "O126": -1.43}, "gap_eV": {"r²SCAN+rVV10": 5.33, "HSE06-D3(BJ)": 6.48}, "dipole_e_Å": -0.35}], "notes_on_the_results": {"doubts": ["The surface without what leaves was built afresh from the undisturbed layer, which gave a lower form than the search's own. No path to that form was searched."]}}], "rates": {"celsius": [150, 250, 350], "gas_pressure_Pa": 10, "log10_collisions_with_a_site_per_second": [4.1, 4.1, 4.0], "the_whole_molecule": {"vibrations": "estimated", "entropy_of_adsorption_J_per_mol_K_at_250_C_and_1_bar": -275, "desorption": {"log10_prefactor_per_second_at_250_C": 22.2, "arrhenius_activation_energy_eV_at_250_C": {"r²SCAN+rVV10": 1.62, "rev-vdW-DF2": 1.32, "optB88-vdW": 1.86, "HSE06-D3(BJ)": 1.46, "ωB97M-V": 1.78}, "log10_rate_constant_per_second": {"r²SCAN+rVV10": [2.9, 6.7, 9.1], "rev-vdW-DF2": [6.4, 9.5, 11.5], "optB88-vdW": [0.0, 4.3, 7.1], "HSE06-D3(BJ)": [4.7, 8.1, 10.4], "ωB97M-V": [1.0, 5.1, 7.8], "spread": [6.4, 5.2, 4.4]}}, "log10_share_of_sites_taken_if_it_did_not_react": {"r²SCAN+rVV10": [0.0, -2.6, -5.1], "rev-vdW-DF2": [-2.3, -5.4, -7.5], "optB88-vdW": [0.0, -0.4, -3.1], "HSE06-D3(BJ)": [-0.7, -4.1, -6.3], "ωB97M-V": [0.0, -1.0, -3.8], "spread": [2.3, 5.0, 4.4]}}, "reactions": [{"equation": "O–H* + Hf(OiPr)₄ → O–Hf(OiPr)₃* + iPrOH"}, {"equation": "[C₂H₃O₂]* + Hf(OiPr)₄ → OiPr* + [C₂H₃O₂]Hf(OiPr)₃, where the inhibitor's group is in square brackets", "vibrations": "calculated and estimated", "over_its_transition_state_from_the_bound_molecule": {"log10_prefactor_per_second_at_250_C": 13.1, "log10_rate_constant_per_second": {"r²SCAN+rVV10": [3.1, 5.0, 6.3], "rev-vdW-DF2": [3.7, 5.5, 6.7], "optB88-vdW": [3.6, 5.4, 6.7], "HSE06-D3(BJ)": [3.7, 5.5, 6.7], "ωB97M-V": [3.1, 5.0, 6.3], "spread": [0.6, 0.5, 0.4]}}, "log10_rate_per_site_per_second_if_it_were_the_only_reaction": {"r²SCAN+rVV10": [3.0, 2.4, 1.1], "rev-vdW-DF2": [1.4, 0.1, -0.8], "optB88-vdW": [3.5, 4.0, 3.4], "HSE06-D3(BJ)": [2.9, 1.4, 0.4], "ωB97M-V": [3.0, 3.7, 2.5], "spread": [2.1, 3.9, 4.2]}}]}}, "run_times": ["annealing of the layer with the learned potential PET-MAD and D3(BJ), 2 runs (121 to 126 atoms): 353 to 488 s each on 16 vCPUs (AMD EPYC).", "search for the precursor's poses on the layer with the learned potential PET-MAD and D3(BJ), 2 runs (166 to 171 atoms): 740 to 782 s each on 16 vCPUs (Intel Xeon).", "search for the precursor's reaction in the layer with the learned potential PET-MAD and D3(BJ), 4 runs (166 to 171 atoms): 2,998 to 4,706 s each on 16 vCPUs (AMD EPYC, Intel Xeon).", "r²SCAN+rVV10 relaxation of a molecule in the DFT code, with the learned potential PET-MAD choosing the steps, 3 runs (41 to 45 atoms): 133 to 816 s each on 16 vCPUs (AMD EPYC, Intel Xeon).", "r²SCAN+rVV10 single point of a molecule in the DFT code, with a search for lower electronic states, 3 runs (41 to 45 atoms): 87 to 245 s each on 16 vCPUs (AMD EPYC, Intel Xeon).", "r²SCAN+rVV10 relaxation, with the learned potential PET-MAD choosing the steps, 23 runs (121 to 171 atoms): 30 to 343 s each on 16 vCPUs (AMD EPYC, Intel Xeon).", "anneals by molecular dynamics, and relaxations with a learned potential, and not DFT, 6 runs (166 to 171 atoms): 115 to 179 s each on one shared H100.", "r²SCAN+rVV10 single point, with a search for lower electronic states, 18 runs (121 to 171 atoms): 50 to 335 s each on 16 vCPUs (AMD EPYC, Intel Xeon).", "r²SCAN+rVV10 search for a saddle in the DFT code, with the learned potential PET-MAD choosing the steps, 8 runs (166 to 171 atoms): 105 to 1,802 s each on 16 vCPUs (AMD EPYC, Intel Xeon).", "r²SCAN+rVV10 relaxation of a molecule in the DFT code, with the learned potential PET-MAD choosing the steps (12 atoms): 23 s on 8 vCPUs (AMD EPYC).", "r²SCAN+rVV10 single point of a molecule in the DFT code, with a search for lower electronic states (12 atoms): 27 s on 8 vCPUs (AMD EPYC).", "rev-vdW-DF2 single point, with a search for lower electronic states, 4 runs (121 to 130 atoms): 46 to 57 s each on 16 vCPUs (AMD EPYC).", "optB88-vdW single point, with a search for lower electronic states, 4 runs (121 to 130 atoms): 50 to 77 s each on 16 vCPUs (AMD EPYC, Intel Xeon).", "HSE06-D3(BJ) single point, with a search for lower electronic states, 2 runs (121 to 126 atoms): 17 to 22 s each on one H100.", "ωB97M-V single point, with a search for lower electronic states (126 atoms): 32 s on one H200.", "rev-vdW-DF2 single point of a molecule in the DFT code, with a search for lower electronic states, 3 runs (41 to 45 atoms): 38 to 54 s each on 16 vCPUs (AMD EPYC).", "optB88-vdW single point of a molecule in the DFT code, with a search for lower electronic states, 3 runs (41 to 45 atoms): 47 to 72 s each on 16 vCPUs (AMD EPYC, Intel Xeon).", "HSE06-D3(BJ) single point of a molecule in the DFT code, with a search for lower electronic states (45 atoms): 15 s on one H200.", "ωB97M-V single point of a molecule in the DFT code, with a search for lower electronic states (45 atoms): 24 s on one H200.", "rev-vdW-DF2 single point of a molecule in the DFT code, with a search for lower electronic states (12 atoms): 20 s on 8 vCPUs (AMD EPYC).", "optB88-vdW single point of a molecule in the DFT code, with a search for lower electronic states (12 atoms): 20 s on 8 vCPUs (AMD EPYC).", "HSE06-D3(BJ) single point of a molecule in the DFT code, with a search for lower electronic states (12 atoms): 29 s on 8 vCPUs (AMD EPYC).", "ωB97M-V single point of a molecule in the DFT code, with a search for lower electronic states (12 atoms): 65 s on 8 vCPUs (AMD EPYC).", "HSE06-D3(BJ) single point of a molecule in the DFT code, with a search for lower electronic states, 2 runs (41 atoms): 126 to 191 s each on 16 vCPUs (AMD EPYC, Intel Xeon).", "ωB97M-V single point of a molecule in the DFT code, with a search for lower electronic states, 2 runs (41 atoms): 262 to 796 s each on 16 vCPUs (AMD EPYC, Intel Xeon).", "rev-vdW-DF2 single points on 7 structures in the DFT code, with a search for lower electronic states, 2 runs (166 to 171 atoms): 301 to 902 s each on 16 vCPUs (AMD EPYC, Intel Xeon).", "optB88-vdW single points on 7 structures in the DFT code, with a search for lower electronic states, 2 runs (166 to 171 atoms): 342 to 353 s each on 16 vCPUs (AMD EPYC).", "HSE06-D3(BJ) single points on 7 structures in the DFT code, with a search for lower electronic states, 2 runs (166 to 171 atoms): 1,987 to 3,800 s each on 16 vCPUs (AMD EPYC, Intel Xeon).", "ωB97M-V single points on 7 structures in the DFT code, with a search for lower electronic states (171 atoms): 8,438 s on 16 vCPUs (AMD EPYC).", "r²SCAN+rVV10 force constants by finite differences in the DFT code, 17 runs (45 to 171 atoms): 127 to 2,682 s each on 16 vCPUs (AMD EPYC, Intel Xeon).", "ωB97M-V single point, with a search for lower electronic states (121 atoms): 36 s on one H100.", "a run of the DFT code that needed more memory (154 atoms): 7,883 s on 16 vCPUs (Intel Xeon).", "ωB97M-V single points on 7 structures in the DFT code, with a search for lower electronic states (166 atoms): 6,944 s on 32 vCPUs (Intel Xeon).", "HSE06-D3(BJ) single point, with a search for lower electronic states, 2 runs (125 to 130 atoms): 177 to 383 s each on 16 vCPUs (AMD EPYC, Intel Xeon).", "ωB97M-V single point, with a search for lower electronic states, 2 runs (125 to 130 atoms): 406 to 794 s each on 16 vCPUs (AMD EPYC, Intel Xeon)."]}